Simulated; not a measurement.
{"subject": "Segregation of Pd in place of Cu to the Σ5 (310)[001] symmetric tilt boundary of CuAl2 (θ phase)", "series": ["Guests in place of Cu at the Σ5 (310)[001] symmetric tilt boundary of CuAl2 (θ phase), in which the guest changes", "Pd in place of Cu at the grain boundaries of CuAl2 (θ phase), in which the boundary changes"], "method": "Plane-wave PAW r²SCAN, at a cutoff of 450 eV, with no spin–orbit coupling, zero-point energy or entropy. The periodic cell has 168 sites and one guest for every 0.91 nm² of the boundary, 9.6 Å from its images. Its size is fixed, and its second boundary, whose atoms are held, is 13.4 Å away. The learned potential PET-MAD proposed forms at the boundary from 24 starts. r²SCAN relaxed 3 of those forms, mostly the likeliest to be lowest. The perfect crystal, in a cell of 96 sites, was searched likewise. Throughout, the perfect crystal included, the guest replaces one Cu atom. It may prefer another sort of site, which isn't compared here. A guest beside a vacancy wasn't tried, and a large one may lie lower there. Relaxations ran to 0.015 eV/Å, looser than the program's default, on 4 k-points with a Gaussian smearing of 0.25 eV. Each energy is a single point on 23 k-points, at a smearing of 0.15 eV, with a search for lower electronic states, extrapolated to no smearing. In those the program solves a few k-points and interpolates to the rest, which isn't its default, and the search's trials take a coarser mesh. The other cells' meshes are about as dense. The other methods are such single points on r²SCAN's lowest structures, scaled to their own volume of CuAl2: PBEsol (360 eV, lengths × 1.0011) and RPBE (360 eV, lengths × 1.0199). Neighbours are an element's atoms up to 1.25 times as far as its nearest. A Bader charge is left out where the program warned that the basins are ill-defined. A segregation energy is a form's energy less that of the guest's lowest form in the perfect crystal, so a negative one means that the boundary binds it. Whether the guest would dissolve or precipitate isn't tested.", "known_errors": "In our tests on 6 cases in conducting compounds, twice the area moved the lowest segregation energy by 0.03 eV on average (3% of the mean size, and at most 0.05 eV), and the change in the work of separation by 0.02 eV on average (2% of the mean size, and at most 0.03 eV). Harder searches on other potentials found a form over 0.05 eV lower, in the bulk or at the boundary, in 1 of 20 random cases, and on the faces in 1 of 20. The wider cells were of NiAl, RuAl and TiN, the searches were in those, ZrN and TaN, and neither had a silicide or an antisite.", "lab_check": "Too few measurements could be compared to pass or fail our segregation energies in conducting compounds. Against the only one, a loosely measured free energy in NiAl, r²SCAN bound the guest too strongly, by 438% of the measured size.", "clean_boundary": {"method": "r²SCAN", "crystal": "θ phase", "sigma": 5, "disorientation_deg": 36.87, "energy_J_m2": 0.273, "excess_volume_A": 0.07, "work_of_separation_J_m2": 2.49, "roomiest_hole_radius_A": 1.96, "roomiest_hole_radius_in_the_bulk_A": 1.85, "repeat_in_coincidence_cells": 1, "found_by": "A search of 829 trials on interatomic potentials, ranked by the learned PET-MAD, varied the grains' slide, the boundary's number of atoms and its repeat, at the crystal's composition. r²SCAN relaxed the lowest candidates, and this is the lowest of those that ended soundly, or the simplest that ties with it."}, "in_the_perfect_crystal": [{"form": "in place of Cu", "r²SCAN": {"site_without_the_guest": {"neighbours": "2 Cu at a mean 2.40 Å and 8 Al at a mean 2.56 Å", "Voronoi_volume_A3": 12.1}, "guest_to_neighbours_A": {"Cu": [2.47, 2.47], "Al": [2.58, 2.58, 2.58, 2.58, 2.58, 2.58, 2.58, 2.58]}, "guest_Voronoi_volume_A3": 12.6, "largest_move_of_the_host_A": 0.07, "guest_Bader_charge_e": -3.11}}], "at_the_boundary": [{"form": "in place of Cu, on the plane", "such_places_per_nm2": 4.39, "r²SCAN": {"site_without_the_guest": {"neighbours": "2 Cu at a mean 2.40 Å and 8 Al at a mean 2.57 Å", "Voronoi_volume_A3": 12.3}, "guest_to_neighbours_A": {"Cu": [2.47, 2.48], "Al": [2.55, 2.55, 2.57, 2.59, 2.59, 2.62, 2.62, 2.64]}, "guest_Voronoi_volume_A3": 12.8, "largest_move_of_the_host_A": 0.1, "guest_Bader_charge_e": -3.11, "segregation_energy_eV": -0.06}}, {"form": "in place of Cu, 2.0 Å from the plane", "such_places_per_nm2": 8.78, "r²SCAN": {"site_without_the_guest": {"neighbours": "2 Cu at a mean 2.40 Å and 8 Al at a mean 2.57 Å", "Voronoi_volume_A3": 12.3}, "guest_to_neighbours_A": {"Al": [2.43, 2.56, 2.57, 2.58, 2.59, 2.6, 2.67, 2.81], "Cu": [2.43, 2.52]}, "guest_Voronoi_volume_A3": 12.9, "largest_move_of_the_host_A": 0.14, "guest_Bader_charge_e": -2.99, "segregation_energy_eV": -0.02}}], "lowest_form": {"segregation_energy_eV": {"r²SCAN": -0.06, "PBEsol": -0.05, "RPBE": -0.05}, "agreement": "In r²SCAN the boundary binds the guest. In PBEsol and RPBE the value is within 0.05 eV of zero. They span 0.01 eV, or 17% of the largest."}, "cohesion": {"method": "The cell is parted at a cut whose work is within 3% of the least that was found for the clean boundary, by 13 Å of vacuum, with a dipole correction, and relaxed. The change in the work of separation is the guest's energy on the faces less that in its lowest form at the boundary (Rice and Wang's measure), so a positive one strengthens it and a negative one embrittles it. This is ideal brittle parting, with no plasticity, and it matters only as far as the guest gathers there. r²SCAN relaxed 2 of the potential's forms on the faces.", "lab_check": "Too few measurements could be compared to pass or fail our changes to cohesion in conducting compounds. r²SCAN had the right sign for 0 of 2 guests that mechanical tests find to strengthen NiAl's boundaries, or for 2 of 2 with the guest left where the cut finds it. No other compound was checked.", "with_the_guest_in_its_lowest_form_on_or_just_under_either_face": {"form": "in place of Cu, 2.1 Å beneath the outermost plane of a face that ends in Al and Cu", "r²SCAN": {"site_without_the_guest": {"neighbours": "2 Cu at a mean 2.40 Å and 8 Al at a mean 2.55 Å", "Voronoi_volume_A3": 12.1}, "guest_to_neighbours_A": {"Cu": [2.46, 2.48], "Al": [2.52, 2.58, 2.58, 2.59, 2.59, 2.59, 2.59, 2.59]}, "guest_Voronoi_volume_A3": 12.7, "largest_move_of_the_host_A": 0.09, "change_in_work_function_eV": -0.01, "segregation_energy_eV": 0.04}, "change_in_work_of_separation_eV_per_guest": {"r²SCAN": 0.1, "PBEsol": 0.11, "RPBE": 0.1}, "at_this_coverage": {"r²SCAN": {"J_m2": 0.02, "percent_of_the_clean_work": 0.7}}, "agreement": "The methods agree on the sign. In r²SCAN, PBEsol and RPBE it raises the work of separation of the boundary. They span 0.01 eV, or 9% of the largest."}, "with_the_guest_left_where_that_cut_finds_it": {"form": "in place of Cu, 0.3 Å beneath the outermost plane of a face that ends in Al and Cu", "r²SCAN": {"site_without_the_guest": {"neighbours": "2 Cu at a mean 2.40 Å and 5 Al at a mean 2.50 Å"}, "guest_to_neighbours_A": {"Cu": [2.46, 2.49], "Al": [2.52, 2.53, 2.53, 2.53, 2.55]}, "largest_move_of_the_host_A": 0.16, "guest_Bader_charge_e": -2.05, "change_in_work_function_eV": 0.02, "segregation_energy_eV": 0.09}, "change_in_work_of_separation_eV_per_guest": {"r²SCAN": 0.15, "PBEsol": 0.18, "RPBE": 0.17}, "at_this_coverage": {"r²SCAN": {"J_m2": 0.03, "percent_of_the_clean_work": 1.1}}, "agreement": "The methods agree on the sign. In r²SCAN, PBEsol and RPBE it raises the work of this parting, which isn't the easiest. They span 0.03 eV, or 17% of the largest."}}, "structure": {"about": "The lowest form at the boundary, relaxed in r²SCAN, in Å, from the guest outwards. The boundary is normal to z.", "cell": [[9.599, 0.0, 0.0], [-2.4, 9.489, 0.0], [0.0, 0.0, 26.702]], "atoms": "Pd 0.00 0.00 0.00; Cu 2.47 0.01 0.00; Cu -2.48 -0.01 0.00; Al -1.23 -1.51 -1.66; Al -1.23 -1.51 1.66; Al 1.23 2.26 0.00; Al 1.21 0.33 2.26; Al 1.22 0.33 -2.26; Al -1.22 1.75 1.52; Al -1.22 1.76 -1.52; Al 1.21 -2.35 0.00; Cu 0.01 -3.70 2.00; Cu 0.02 -3.70 -2.00; Al 3.60 -1.51 1.65; Al 3.60 -1.51 -1.65; Al -3.61 2.25 0.00; Al 1.19 -2.06 -3.53; Al 1.19 -2.07 3.53; Al -1.20 -0.25 4.09; Al -1.21 -0.25 -4.09; Al -3.61 0.33 -2.26; Al -3.62 0.33 2.26; Cu -0.01 1.98 -3.80; Al -1.21 -4.11 0.00; Cu -0.01 1.98 3.80; Al 3.61 1.75 1.53; Al 3.61 1.76 -1.53; Al -3.62 -2.35 0.00; Al -1.24 4.17 0.00; Al 1.19 3.59 -2.28; Al 1.18 3.59 2.28; Cu 4.80 -0.01 0.00; Cu 2.36 -3.69 1.99; Cu 2.36 -3.69 -1.99; Cu -2.44 -3.69 2.00; Cu -2.44 -3.70 -2.00; Cu -2.40 1.98 -3.80; Cu -2.40 1.98 3.80; Cu 2.40 1.99 3.80; Cu 2.40 1.99 -3.80; Al 3.59 -0.25 -4.08; Al 3.59 -0.25 4.08; Al -3.61 -2.07 -3.52; Al -3.61 -2.07 3.52; Al 3.62 4.16 0.00; Al 3.59 -4.22 0.00; Al -3.61 3.59 -2.27; Al -3.61 3.59 2.27; Al -1.21 -3.44 -4.22; Al -1.21 -3.44 4.22; Al 1.19 0.46 5.47; Al 1.20 0.46 -5.47; Al -1.21 4.24 -3.63; Al -1.21 4.24 3.63; Cu -0.01 -1.78 -5.74; Cu -0.01 -1.78 5.74; Cu 4.81 -3.70 1.99; Cu 4.81 -3.70 -1.99; Cu -4.81 1.98 -3.80; Cu -4.81 1.98 3.80; Cu 2.39 -1.77 5.74; Cu 2.40 -1.77 -5.74; Cu -2.41 -1.77 5.74; Cu -2.40 -1.77 -5.74; Al 3.58 -3.44 4.22; Al 3.59 -3.44 -4.22; Al -3.60 0.46 -5.48; Al -3.61 0.46 5.47; Al -1.20 2.26 6.06; Al -1.20 2.26 -6.06; Al 1.20 3.61 5.38; Al 1.20 3.61 -5.39; Al 3.59 4.24 3.63; Al 3.59 4.24 -3.63; Al 1.20 -4.02 6.01; Al 1.20 -4.02 -6.01; Al -1.20 -0.14 7.30; Al 3.60 2.26 6.06; Al -1.20 -0.14 -7.30; Al 3.60 2.26 -6.06; Al -3.60 3.61 -5.39; Al -3.60 3.61 5.38; Cu 4.79 -1.78 5.74; Cu 4.79 -1.77 -5.74; Al -3.60 -4.02 6.01; Al -3.60 -4.02 -6.01; Al 3.60 -0.14 7.30; Al 3.60 -0.14 -7.30; Al 1.21 1.66 7.89; Al 1.21 1.66 -7.89; Al -1.20 -3.35 7.35; Al -1.20 -3.35 -7.36; Al 1.20 -1.49 7.98; Al 1.20 -1.49 -7.98; Cu 0.01 3.89 7.62; Cu 0.01 3.89 -7.62; Al -3.59 1.66 7.89; Al -3.59 1.66 -7.89; Al 3.60 -3.35 7.35; Al 3.60 -3.35 -7.35; Al -3.60 -1.49 -7.97; Al -3.60 -1.49 7.97; Cu -2.39 3.89 7.62; Cu -2.39 3.89 -7.62; Cu 2.41 3.89 7.62; Cu 2.41 3.89 -7.62; Cu 0.01 0.14 9.56; Cu 0.01 0.14 -9.57; Al -1.19 2.37 9.27; Al -1.18 2.37 -9.28; Cu -4.79 3.89 7.62; Cu -4.79 3.89 -7.62; Cu -2.38 0.13 9.56; Cu -2.38 0.13 -9.57; Cu 2.42 0.13 9.56; Cu 2.42 0.14 -9.57; Al 1.21 -3.93 9.14; Al 1.22 -3.93 -9.14; Al -1.18 -2.12 9.73; Al -1.19 -2.12 -9.74; Al 3.61 2.37 9.27; Al 3.62 2.37 -9.28; Al -3.59 -3.93 9.13; Al -3.58 -3.93 -9.14; Al 3.62 -2.12 9.73; Al 3.61 -2.12 -9.74; Cu -4.79 0.14 9.56; Cu -4.79 0.14 -9.56; Al 1.21 4.18 9.83; Al 1.21 4.18 -9.84; Al 1.22 -1.48 11.08; Al 1.22 -1.48 -11.08; Al -3.59 4.18 9.83; Al -3.59 4.18 -9.84; Al 1.22 1.79 11.10; Al 1.22 1.79 -11.11; Al -3.58 -1.48 11.08; Al -3.58 -1.48 -11.08; Al -3.58 1.79 11.10; Al -3.58 1.79 -11.11; Al -1.18 0.38 11.83; Al -1.18 0.38 -11.84; Cu -0.01 -3.68 11.36; Cu -0.01 -3.68 -11.37; Cu -2.36 -3.68 11.36; Cu -2.36 -3.68 -11.37; Cu 2.44 -3.68 11.36; Cu 2.44 -3.68 -11.37; Al -1.18 3.62 11.71; Al -1.18 3.62 -11.71; Al 3.62 0.38 11.83; Al 3.62 0.38 -11.84; Al 3.62 3.62 11.71; Al 3.62 3.62 -11.71; Cu 4.79 -3.68 11.36; Cu 4.79 -3.68 -11.37; Al 1.22 -0.12 13.35; Cu 0.02 2.12 13.35; Al -1.18 -2.04 13.35; Cu -2.39 2.12 13.35; Cu 2.41 2.12 13.35; Al 1.22 -3.20 13.35; Al -3.58 -0.12 13.35; Al 3.62 -2.04 13.35; Al 1.22 4.46 13.35; Al -3.58 -3.20 13.35; Cu -4.78 2.12 13.35; Al -3.58 4.46 13.35"}, "run_times": ["relaxations with the learned potential PET-MAD, which propose the guest's sites, 3 runs (96 to 168 atoms): 55 to 172 s each on 16 vCPUs (AMD EPYC, Intel Xeon).", "r²SCAN relaxation, 12 runs (96 to 168 atoms): 74 to 476 s each on 8 vCPUs (AMD EPYC, AMD EPYC 9755, AMD EPYC 9845, Intel Xeon).", "r²SCAN single point, with a search for lower electronic states, in the DFT code, 2 runs (96 atoms): 233 to 375 s each on 8 vCPUs (AMD EPYC).", "PBEsol stresses of the perfect crystal, for its lattice, in the DFT code (6 atoms): 51 s on 16 vCPUs (AMD EPYC).", "PBEsol single point, with a search for lower electronic states, in the DFT code, 2 runs (96 atoms): 141 to 158 s each on 8 vCPUs (AMD EPYC, Intel Xeon).", "RPBE stresses of the perfect crystal, for its lattice, in the DFT code (6 atoms): 49 s on 16 vCPUs (AMD EPYC).", "RPBE single point, with a search for lower electronic states, in the DFT code, 2 runs (96 atoms): 138 to 151 s each on 8 vCPUs (AMD EPYC, Intel Xeon).", "r²SCAN single point, with a search for lower electronic states, in the DFT code, 2 runs (168 atoms): 719 to 861 s each on 16 vCPUs (AMD EPYC, Intel Xeon).", "r²SCAN single point, with a search for lower electronic states, in the DFT code, 4 runs (168 atoms): 31 to 44 s each on one H100.", "PBEsol single point, with a search for lower electronic states, in the DFT code, 3 runs (168 atoms): 18 to 25 s each on one H100.", "PBEsol single point, with a search for lower electronic states, in the DFT code, 2 runs (168 atoms): 178 to 584 s each on 16 vCPUs (AMD EPYC, AMD EPYC 9R45).", "RPBE single point, with a search for lower electronic states, in the DFT code, 3 runs (168 atoms): 19 to 26 s each on one H100.", "RPBE single point, with a search for lower electronic states, in the DFT code, 2 runs (168 atoms): 336 to 449 s each on 16 vCPUs (AMD EPYC, Intel Xeon 6975P-C)."]}